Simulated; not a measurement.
{"formula": "La3NiAl3Ge2", "space_group": "P-62m", "property": "magnetic moments under pressure", "method": {"name": "r²SCAN, from cells of slightly less and more volume with the shape and atoms relaxed, at 0 K", "program": "dft", "known_error": "In our tests of r²SCAN on three strongly magnetic metals, the net moment's fall with pressure was within 12% of the measured one in two of them, but three times too small in YFe₂, and in 29 crystals whose d ln m/d ln V was 1 or more, another meta-GGA found no magnetic order in half, and typically differed by a factor of two in the rest."}, "caution": "The crystal's structure or ground state is in some doubt; see the notes after the results.", "values": {"log_moment_slope_with_log_volume": 4.18, "hydrostatic_bulk_modulus_GPa": 72.6}, "structure": {"cell": {"a": 7.288, "c": 4.363}, "sites": [["La", "3f", 0.4013, 0, 0], ["Ni", "1a", 0, 0, 0], ["Al", "3g", 0.7824, 0, 0.5], ["Ge", "2d", "1/3", "2/3", 0.5]], "relaxed_in": "r²SCAN", "starting_structure": "a calculated one from the Alexandria database"}, "ground_state": {"method": "r²SCAN", "program": "dft", "energy_above_hull_meV_per_atom": 87, "magnetic_order": "antiferromagnetic"}, "notes_on_the_results": {"notes": ["With 2% less and more volume (steps of 0.02 in ln V), and the shape and atoms relaxed, in the same magnetic order, the pressure changes by +1.51 and −1.39 GPa, which is a bulk modulus of 72.6 GPa. Each 1% of volume changes a by 0.42% and c by 0.17%.", "The integral of the spin density's size, which is 0.08 μB per atom, changes by −9.03% when squeezed and by +7.67% when stretched, so d ln m/d ln V is 4.18.", "The remaining notes are on the crystal's structure and ground state.", "DFT often gives a metal weak moments that the real one lacks, so this one's may not be real."]}, "run_times": {"this_property": ["r²SCAN relaxation in a fixed cell, 8 runs (18 atoms, 240 k-points, spin-polarised): from 67 s (3 steps) to 4.7 min (4 steps) on 16 vCPUs, summing to 17 min."]}}